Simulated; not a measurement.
{"formula": "C10H17Cl3CuN4O", "space_group": "P-1", "property": "refractive index and optical absorption", "method": {"name": "r²SCAN+rVV10 by independent particles, moved to HSE06's gap, without excitons, local fields, phonons or spin–orbit coupling", "program": "dft", "known_error": "We have no test on magnets, and in our tests on 54 other crystals with direct gaps over 1.2 eV, it missed the refractive index measured below the gap by 3% on average."}, "notes": ["The onsets share the error of HSE06's gap. In our tests on nine magnetic oxides of copper, HSE06's gap was always wider than the measured one, by 1.4 eV on average.", "Coordinates of k are in the reciprocal axes of the conventional cell.", "The remaining notes are on the crystal's structure and ground state.", "r²SCAN binds monovalent Cu in halides too weakly against divalent Cu and the metal, by 0.3 to 0.5 eV for each Cu atom in our tests against measurement. So it makes the real CuCl, CuBr and CuI unstable, and halides with less Cu too stable.", "Without a U, the gap in r²SCAN+rVV10 of a compound with moments on an open d shell can be several times too narrow.", "r²SCAN+rVV10 can choose the wrong magnetic order, or give one to a crystal that really has none."], "caution": "Some of these results are doubtful; see the notes after them.", "values": {"refractive_index_at_long_wavelengths": 1.67, "electronic_permittivity": 2.78, "refractive_index_at_589_nm": 1.7, "refractive_index_at_589_nm_by_polarisation": {"at 16° from a": 1.67, "at 24° from b": 1.7, "at 48° from c": 1.74}, "birefringence_at_long_wavelengths": 0.059, "birefringence_at_589_nm": 0.065, "abbe_number": 21, "onset_of_direct_absorption_at_1_per_μm_eV": 3.21, "onset_above_band_gap_eV": 0.03, "onset_of_direct_absorption_at_10_per_μm_eV": 3.21, "direct_absorption_at_589_nm_per_μm": 0, "efficiency_of_an_ideal_solar_cell_0.5_μm_thick_by_direct_absorption_percent": 1.4}, "structure": {"cell": {"a": 8.241, "b": 10.512, "c": 10.617, "alpha": 101.89, "beta": 108.06, "gamma": 110.8}, "sites": [["N", "2i", 0.0523, 0.2475, 0.1956], ["N", "2i", 0.1384, 0.8263, 0.3772], ["N", "2i", 0.2133, 0.307, 0.1771], ["N", "2i", 0.3023, 0.8594, 0.4858], ["H", "2i", 0.0618, 0.3797, 0.937], ["H", "2i", 0.0815, 0.8994, 0.3718], ["H", "2i", 0.1251, 0.5639, 0.6431], ["H", "2i", 0.1415, 0.7357, 0.6382], ["H", "2i", 0.1809, 0.3079, 0.8533], ["H", "2i", 0.1985, 0.4841, 0.8632], ["H", "2i", 0.2749, 0.7232, 0.797], ["H", "2i", 0.2549, 0.2425, 0.1222], ["H", "2i", 0.3728, 0.9554, 0.5766], ["H", "2i", 0.3615, 0.1996, 0.4472], ["H", "2i", 0.3869, 0.9129, 0.2165], ["H", "2i", 0.4024, 0.4386, 0.6921], ["H", "2i", 0.4325, 0.1037, 0.7782], ["H", "2i", 0.4795, 0.6522, 0.2246], ["H", "2i", 0.4864, 0.6334, 0.5544], ["H", "2i", 0.4598, 0.1985, 0.322], ["H", "2i", 0.4779, 0.495, 0.1214], ["Cu", "2i", 0.1161, 0.9624, 0.881], ["C", "2i", 0.0254, 0.3573, 0.2579], ["C", "2i", 0.0693, 0.6915, 0.2863], ["C", "2i", 0.1037, 0.3735, 0.8486], ["C", "2i", 0.1384, 0.6675, 0.7031], ["C", "2i", 0.1739, 0.4903, 0.2789], ["C", "2i", 0.1947, 0.6351, 0.341], ["C", "2i", 0.2923, 0.4531, 0.2259], ["C", "2i", 0.3404, 0.745, 0.467], ["C", "2i", 0.4713, 0.5453, 0.2192], ["C", "2i", 0.4898, 0.2546, 0.4312], ["O", "2i", 0.5031, 0.0937, 0.7214], ["Cl", "2i", 0.0518, 0.9651, 0.6552], ["Cl", "2i", 0.1524, 0.9539, 0.1056], ["Cl", "2i", 0.3867, 0.1755, 0.9769]], "relaxed_in": "r²SCAN+rVV10", "starting_structure": "a measured one from the Crystallography Open Database"}, "ground_state": {"method": "r²SCAN+rVV10", "program": "dft", "energy_above_hull_meV_per_atom": 202, "magnetic_order": "antiferromagnetic"}, "notes_on_the_results": {"notes": ["Every transition is moved up by 1.73 eV, which makes the least direct gap 3.21 eV, as in HSE06. The band gap in HSE06 is 3.18 eV, and without phonons nothing is absorbed between the two.", "The transition across r²SCAN+rVV10's least direct gap, at the zone-boundary point k = (−0.5, 0.5, 0.5), is weak: its Kane energy 2|p|²/m is 0.05 eV, as a mean over polarisations. No transition at that point up to 3.0 eV higher has a mean Kane energy of 1 eV. But absorption is strong just above that gap, so the transition across the least direct gap doesn't describe the edge.", "Some polarisation reaches 1 per μm at 3.21 eV, and each has done so by 3.60 eV. But they don't all reach it at once until 6.28 eV.", "Up to 10 eV, the mean ε₂, smoothed by 0.1 eV, has 5 peaks, of which the lowest in energy and the most prominent are 0.37 at 4.0 eV, 0.70 at 5.3 eV, 1.1 at 6.4 eV and 3.1 at 7.5 eV.", "Sunlight (AM1.5G) offers 1.1 mA/cm² above the band gap of 3.18 eV, of which a film 500 nm thick on a mirror, with no reflection at its front, absorbs 0.5. With only the radiative loss of a perfect absorber with that gap, a film's efficiency would be 1.4%. That is as uncertain as the absorption near the edge.", "The shift exceeds the gap that it corrects, so the strength of the absorption near the edge is uncertain. Where that absorption is strong, the index is uncertain too, even at long wavelengths. In a magnet one shift for all transitions is crude, and those within an ion's own shell, which colour many such crystals, are missing."]}, "run_times": {"this_property": ["HSE06 single point with band energies (72 atoms, 12 k-points, bands at 7 k-points, spin-polarised): 3.9 min on 32 vCPUs (Intel Xeon).", "r²SCAN+rVV10 single point with independent-particle optics (72 atoms, 60 k-points, 30-point k-mesh for the optics, 303 bands, k·p interpolation between the k-points, spin-polarised): 8.4 min on 16 vCPUs (Intel Xeon).", "r²SCAN+rVV10 single point with independent-particle optics (72 atoms, 60 k-points, 1 k-point for the optics, 87 empty bands, spin-polarised): 9.7 min on 16 vCPUs (Intel Xeon).", "Together these used 6.9 vCPU-hours."]}}